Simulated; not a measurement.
{"formula": "Co5Rh", "space_group": "Cmmm", "property": "orbital make-up of the electronic states", "method": {"name": "r²SCAN, with Löwdin's projections of the states", "program": "our DFT code", "known_error": "In our tests on 61 crystals, our DFT code and VASP agreed within 0.05 eV on a centre and 1 point on a share nine times in ten, but another choice of orbitals often changes a share by 10 to 60% of itself, and typically moves a centre by 0.1 eV, or by 0.3 for an early metal's d and 0.7 for a metal's p."}, "notes": ["Our DFT code projects the states on free atoms' orbitals, made orthogonal by Löwdin's method, and our own script averages over energy, so counts and shares are approximate.", "A shell's centre is the mean energy of the middle 80% of its filled states, over all its element's atoms, and its marks are the means around their 10% and 90% points. Its count includes its share of the bonds, so a formally empty shell has one too.", "Energies are from the Fermi level, and states are counted down to −12 eV. A shell may have gaps between its marks, so its centre is a mean and needn't be a level. Weight in a distant band can pull a mark far out, and the centre too.", "Densities of states are of both spins, and are converged to about 5%, except beside narrow peaks and in dips. Those at the Fermi level are averaged over about 0.1 eV, so beside a steep edge they take in its tail.", "The rest of the states lies in shells that aren't named, such as most elements' outer s, or in no orbital, as between the atoms. Most metals' empty p shells aren't projected on, so their neighbours' counts and shares take in part of that weight.", "The remaining notes are on the crystal's structure and ground state.", "r²SCAN puts the magnetic metals Cr, Fe and Co too low in energy beside many of their compounds, so one that has been made can seem unstable, most of all where that element is among its competing phases.", "r²SCAN can give a metal moments that are too large, or that the real one lacks, and can choose the wrong order."], "caution": "The crystal's structure or ground state is in some doubt; see the notes after the results.", "structure": {"cell": {"a": 3.591, "b": 10.781, "c": 3.567}, "sites": [["Co", "2a", 0, 0, 0], ["Co", "4i", 0, 0.3291, 0], ["Co", "4j", 0, 0.1701, 0.5], ["Rh", "2c", 0.5, 0, 0.5]], "relaxed_in": "r²SCAN", "starting_structure": "a calculated one from the Alexandria database"}, "values": {"filled_shells": {"Co 3d": {"electrons_per_atom": 7.7, "centre_eV": -2.93, "lower_mark_eV": -5.1, "upper_mark_eV": -0.9}, "Rh 4d": {"electrons_per_atom": 8.4, "centre_eV": -3.24, "lower_mark_eV": -5.5, "upper_mark_eV": -1.0}}, "states_at_the_fermi_level_per_eV_per_atom": 0.76, "mean_states_per_eV_per_atom_in_ranges_from_the_fermi_level": {"−1.5 to 0 eV": 1.11, "−0.3 to 0 eV": 0.73, "0 to 0.3 eV": 0.77, "0 to 1.5 eV": 1.16}, "shares_at_the_fermi_level_percent": {"Co 3d": 72, "Rh 4d": 14, "the rest": 14}, "states_at_the_fermi_level_per_eV_per_atom_of_its_element": {"Co 3d": 0.65, "Rh 4d": 0.65}}, "ground_state": {"method": "r²SCAN", "program": "our DFT code", "energy_above_hull_meV_per_atom": 17, "magnetic_order": "ferromagnetic"}, "notes_on_the_results": {"notes": ["Within 1.5 eV of the Fermi level the density of states, per eV and atom and averaged over about 0.1 eV, is highest (1.73) at the lower end of that range. Within 1.5 eV of the Fermi level it is lowest (0.70) at −0.40 eV.", "The remaining notes are on the crystal's structure and ground state.", "Another structure of this formula, one from Alexandria in space group Cm, lies 7 meV per atom below the crystal.", "The ground state leaves out spin–orbit coupling, which is strong on Rh, and can change or remove the moments, and with them the order and any gap."]}, "run_times": {"this_property": ["Our DFT code, r²SCAN single point with density of states (6 atoms, 10×10×10 k-mesh, 6,498-point k-mesh for the density of states, spin-polarised): 48 s on 16 vCPUs (AMD EPYC)."]}}